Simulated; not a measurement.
{"formula": "BaTaNbS6", "space_group": "P3", "property": "infrared spectrum", "method": {"name": "r²SCAN+rVV10, from the harmonic vibrations at Γ and the Born charges, with the response to a field in r²SCAN", "program": "dft", "known_error": "In our tests of r²SCAN on 200 measured infrared and Raman lines of 41 crystals, half of the frequencies were within 1.6% and nine in ten within 7%, soft ones worst, but no intensity was compared with a measurement."}, "notes": ["By symmetry, the optical modes are 8A + 8E, seen in both Raman and infrared spectra.", "Only a few kinds of bond are examined in naming a mode's motion, so it may also stretch others.", "The lines are at their harmonic, transverse frequencies. Stability away from Γ wasn't calculated. Intensities are areas, averaged over directions and for a mole of the formula as it's written. A relative one has the largest as 100. Brackets give the direction of the field that is absorbed. Only the main shares of the kinetic energy are given.", "The values leave out spin–orbit coupling.", "The remaining notes are on the crystal's structure and ground state.", "The gap in r²SCAN+rVV10 is typically 20 to 30% too narrow, by our tests."], "caution": "Some of these results are doubtful; see the notes after them.", "values": {"infrared_active_lines": 16, "strongest_line_cm-1": 254, "its_intensity_km_per_mol": 1237, "total_intensity_km_per_mol": 4992, "highest_polar_longitudinal_frequency_cm-1": 406, "lines": [{"frequency_cm-1": 50, "symmetry": "A (∥ c)", "relative_intensity": 3, "raman_active": true, "kinetic_energy": "Nb 42%, Ta 31%, S 19%"}, {"frequency_cm-1": 58, "symmetry": "A (∥ c)", "relative_intensity": 5, "raman_active": true, "kinetic_energy": "Ba 62%, Ta 23%"}, {"frequency_cm-1": 59, "symmetry": "E (⊥ c)", "relative_intensity": 7, "raman_active": true, "kinetic_energy": "Ba 48%, S 42%"}, {"frequency_cm-1": 100, "symmetry": "E (⊥ c)", "relative_intensity": 2, "raman_active": true, "kinetic_energy": "S 47%, Ta 27%, Ba 22%"}, {"frequency_cm-1": 122, "symmetry": "A (∥ c)", "relative_intensity": 0, "raman_active": true, "kinetic_energy": "S 91%"}, {"frequency_cm-1": 128, "symmetry": "E (⊥ c)", "relative_intensity": 6, "raman_active": true, "kinetic_energy": "Nb 39%, S 37%, Ta 22%"}, {"frequency_cm-1": 142, "symmetry": "A (∥ c)", "relative_intensity": 0, "raman_active": true, "kinetic_energy": "S 90%"}, {"frequency_cm-1": 196, "symmetry": "E (⊥ c)", "relative_intensity": 59, "raman_active": true, "kinetic_energy": "S 86%"}, {"frequency_cm-1": 254, "symmetry": "E (⊥ c)", "relative_intensity": 100, "raman_active": true, "kinetic_energy": "S 89%"}, {"frequency_cm-1": 281, "symmetry": "E (⊥ c)", "relative_intensity": 96, "raman_active": true, "kinetic_energy": "S 93%"}, {"frequency_cm-1": 301, "symmetry": "E (⊥ c)", "relative_intensity": 71, "raman_active": true, "kinetic_energy": "S 92%", "motion": "stretches Ta–S"}, {"frequency_cm-1": 304, "symmetry": "A (∥ c)", "relative_intensity": 6, "raman_active": true, "kinetic_energy": "S 94%", "motion": "stretches Ta–S"}, {"frequency_cm-1": 347, "symmetry": "A (∥ c)", "relative_intensity": 28, "raman_active": true, "kinetic_energy": "S 67%, Nb 27%", "motion": "stretches Nb–S"}, {"frequency_cm-1": 361, "symmetry": "E (⊥ c)", "relative_intensity": 17, "raman_active": true, "kinetic_energy": "S 81%", "motion": "stretches Nb–S and Ta–S"}, {"frequency_cm-1": 369, "symmetry": "A (∥ c)", "relative_intensity": 1, "raman_active": true, "kinetic_energy": "S 95%", "motion": "stretches Nb–S"}, {"frequency_cm-1": 406, "symmetry": "A (∥ c)", "relative_intensity": 0, "raman_active": true, "kinetic_energy": "S 98%", "motion": "stretches Ta–S"}]}, "structure": {"cell": {"a": 6.335, "c": 6.305}, "sites": [["Ba", "1a", 0, 0, 0], ["Ta", "1b", "1/3", "2/3", 0.3879], ["Nb", "1c", "2/3", "1/3", 0.4125], ["S", "3d", 0.0043, 0.3545, 0.6054], ["S", "3d", 0.478, 0.4741, 0.1413]], "relaxed_in": "r²SCAN+rVV10", "starting_structure": "a calculated one from the Alexandria database"}, "ground_state": {"method": "r²SCAN+rVV10", "program": "dft", "energy_above_hull_meV_per_atom": 69, "magnetic_order": "none"}, "notes_on_the_results": {"notes": ["The second strongest line, at 281 cm⁻¹, is 96% as strong as the strongest, so a small error could make them change places.", "The Born charges, as means over directions and each element's atoms, are 3.10 for Ba, 5.46 for Ta, 4.61 for Nb and −2.19 for S. A line's dipole needn't follow from the mean Born charges, since their principal values run from 2.90 to 6.74 for Ta, from 2.06 to 5.89 for Nb and from −4.29 to −0.62 for S.", "The remaining notes are on the crystal's structure and ground state.", "The crystal's relaxation moved far from the starting structure."]}, "run_times": {"this_property": ["r²SCAN+rVV10 finite-difference Γ-point phonons with their ground state (9 atoms, 5×5×5 k-mesh): 55 s on 16 vCPUs (AMD EPYC).", "r²SCAN DFPT permittivity and Born charges with their ground state (9 atoms, 5×5×5 k-mesh, further k-points of its own for the field's response): 12 s on 16 vCPUs (Intel Xeon).", "Together these used 18 vCPU-minutes."]}}